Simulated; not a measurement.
{"subject": "A step of wet etching: the Si–O bond of SiF₃–OSi(CH₃)₃, attacked in water by H₃PO₄, with 3 further water molecules", "context": "The cluster is a free molecule that stands for one site of a silylated oxide or low-k film, with no lattice to hold it. The etchant is met in hot phosphoric acid. Clusters and etchants are crossed systematically, so this needn't be a workable etch, and one step's rate isn't a film's etch rate.", "cluster_smiles": "C[Si](C)(C)[O:2][Si:1](F)(F)F", "etchant_smiles": "[OH:3]P(O)(O)=O", "numbered_atoms": "1 is the centre, 2 leaves it, and 3 or an atom like it attacks. Protons on N, O, S and halogens are free to move, so the names are of the starting forms.", "total_charge": 0, "method": {"search": "A learned potential (OrbMol-v2), with a correction for the solvent that we fitted to DFT, searched at random for the complexes, intermediates and saddles, with protons passing directly or by way of the other molecules. It kept only paths on which the named etchant breaks the named bond, though a water may bind the centre too, and which leave the cluster's other bonds whole. So an attack by another of the molecules, on another bond or on a capping group may be faster. Most of that search ran on a quicker network that we taught to copy the potential, which then refined the lowest. All structures are closed shells, so no path by way of radicals, or of the solid's own electrons and holes, was searched.", "structures_and_vibrations": "B3LYP-D4 in PySCF, in a C-PCM continuum of water with SMD's radii (but at least 2 Å for metals), then converged the lowest candidates, followed each saddle downhill to both its ends by relaxations in short steps, and gave the vibrations, by differences of its forces. Its basis is def2-SVP on H to F, and def2-TZVP on heavier atoms without the main groups' f functions, with diffuse functions on N, chalcogens and halogens. Every structure, vibration and energy here is from DFT or beyond. ", "energies": "Final energies are single points by PySCF, in the def2-TZVPD basis with density fitting, in SMD's continuum of water at 25 °C, with SMD18's radii for Br and I and at least 2 Å for each metal. Elements past Kr have def2's scalar-relativistic core potentials, and there is no other relativity, no spin–orbit coupling and no counterpoise correction. The second continuum is C-PCM, with 1.2 times the van der Waals radii (1.32 Å for H, and at least 2.4 Å for metals) and no surface tensions. The values in a vacuum are on the same structures. There most ions with two or more negative charges don't bind their last electrons, which only the basis holds in. CCSD(T) is a composite estimate of its basis limit in a vacuum, with ωB97M-V's solvation energy added: Hartree–Fock in quadruple zeta, MP2's correlation extrapolated from triple and quadruple zeta (both by PySCF), and Psi4's DLPNO-CCSD(T) less its local MP2 in triple zeta, with its normal cut-offs, but for a tight one on pairs and looser ones on triples. The bases are jun-cc-pV(n+d)Z for H, B to F and Al to Cl, cc-pwCVnZ for the d block, and aug-cc-pwCVnZ less its highest diffuse shell for the heavier p block, with core potentials from Cu on. The d block's outer cores and the heavier p block's d shells are correlated, and other cores are frozen. On 14 small reactions of ours, the local approximation was 0.014 eV (0.6% of their mean size) from canonical CCSD(T) on average, and at most 0.04 eV (3%), and bound every complex a little too weakly.", "charges_and_bond_orders": "Charges, Wiberg's bond orders (both in intrinsic atomic orbitals) and frontier levels are ωB97M-V's in SMD. Atoms are numbered by their lines in that point's own structure, and angles are in degrees.", "free_energies": "A free energy adds to each method's energy the zero-point and thermal terms of a rigid rotor and harmonic oscillator, with Grimme's free-rotor entropy for soft modes, at 1 mol/L. Each state is the lowest arrangement that was found for it, with no symmetry number or entropy of conformers, so values are for one bond. Changes of conformer and of hydrogen bonds, the moves of protons away from an intermediate's centre or within the reactants' and products' complexes, and a metal's uptake of water are all taken to be fast.", "barriers_and_rates": "The barrier is the largest rise in free energy along the path, from the separate reactants, their complex, or any intermediate that is reached before that rise's top. B3LYP-D4, with estimated thermal terms, judges which minima off the path are so reached. But where such a minimum seemed deep enough to raise the barrier, and its way in lay within about 30 kJ/mol of that top, ωB97M-V at 25 °C settles it for all methods. Every method's barrier is along the path that is lowest by ωB97M-V, which needn't be its own lowest. Rates are Eyring's, with no tunnelling or recrossing. The continuum is that of pure water at 25 °C at every temperature, which is a rough stand-in for a hot or concentrated bath, and its own entropy is counted in the energy. Bringing molecules together costs a gas's entropy here, so a barrier from the separate reactants probably grows too fast with temperature, by roughly 15 kJ/mol in 100 K, and these rates give no reliable activation energy."}, "known_errors": "These calculations missed their check against measurements, in every method. On 31 measured rates of molecules in water, ωB97M-V's barriers are 13 kJ/mol (17%) off on average, which is over a hundredfold in rate. It orders 49 of 53 clearly different pairs of molecules' rates rightly, but its differences are about as far off as the measured ones are large. Against 19 etch rates of Si, Ge and their compounds, each taken as one site's barrier, it's 27 kJ/mol (30%) off, and orders only 16 of 21 clear pairs rightly, so it doesn't predict selectivities. Its 22 activation energies are 30 kJ/mol (51%) too low on average. No molecule tested an oxidation, fluoride's attack on Si, or any bond of Si or Ge but Si–O, and nothing tested HfO₂, ZrO₂, a low-k film or any III–V compound but AlN. For Si–O bonds, ωB97M-V's barriers are 13 kJ/mol (19%) too high on average for four methylsiloxanes with H₃O⁺ and OH⁻, but 30 (30%) too low against six etch rates of silica. In our own tests, three new searches in place of the one, with an earlier and less thorough way of following them up, moved 102 barriers by 4 kJ/mol (6%) on average, 13 of them by over 10, and by at most 26. Converging and vibrating the structures again in a triple-zeta basis on every atom moved 21 smaller cases' barriers by 1.2 kJ/mol (1.4%) on average, and by at most 4. The forces leave out the grid's response. Adding it, on a finer grid, moved 34 structures' free energies by 0.3 kJ/mol on average (0.4% of a typical barrier), and by at most 3.", "separate_reactants": {"about": "The zero of every level is the cluster alone at 1 mol/L, and the etchant together with its waters at 1 mol/L, each in the continuum.", "cluster": {"centre": "Si6", "centre's_charge": 2.14, "centre's_neighbours": [{"atoms": "Si6–O5", "group": "O(Si), which leaves", "length_ang": 1.567, "bond_order": 0.84, "charge": -1.01, "hydrogen_bonds_accepted": 0}, {"atoms": "Si6–F7", "group": "F", "length_ang": 1.59, "bond_order": 0.65, "charge": -0.57, "hydrogen_bonds_accepted": 0, "angle_from_the_leaving_atom": 113}, {"atoms": "Si6–F8", "group": "F", "length_ang": 1.588, "bond_order": 0.66, "charge": -0.57, "hydrogen_bonds_accepted": 0, "angle_from_the_leaving_atom": 112}, {"atoms": "Si6–F9", "group": "F", "length_ang": 1.59, "bond_order": 0.65, "charge": -0.57, "hydrogen_bonds_accepted": 0, "angle_from_the_leaving_atom": 113}], "highest_filled_eV": -10.622, "lowest_empty_eV": 0.702}, "etchant_with_its_waters": {"molecules": "H₃PO₄ + 3 H₂O", "highest_filled_eV": -11.023, "imaginary_modes_counted_as_real_per_cm": ["14i"]}}, "mechanism": "associative: the centre takes a new group, and the bond breaks afterwards", "lowest_path_found": [{"point": "the reactants' complex", "molecules": "Si₂C₃H₉OF₃ + H₃PO₄ + 3 H₂O", "free_energy_at_25_C_kJ_per_mol": {"ωB97M-V": 31.3, "PBE0-D3(BJ)": 32.4, "r²SCAN-D4": 28.7, "LC-ωPBE-D3(BJ)": 33.2, "ωB97M-V in C-PCM": 42.9}, "energy_without_thermal_terms_by_ωB97M-V_kJ_per_mol": -33.8, "centre": "Si6", "centre's_charge": 2.11, "centre's_neighbours": [{"atoms": "Si6–O5", "group": "O(Si), which leaves", "length_ang": 1.584, "bond_order": 0.81, "charge": -1.0, "hydrogen_bonds_accepted": 1}, {"atoms": "Si6–F7", "group": "F", "length_ang": 1.583, "bond_order": 0.67, "charge": -0.56, "hydrogen_bonds_accepted": 0, "angle_from_the_leaving_atom": 113}, {"atoms": "Si6–F8", "group": "F", "length_ang": 1.593, "bond_order": 0.65, "charge": -0.57, "hydrogen_bonds_accepted": 0, "angle_from_the_leaving_atom": 111}, {"atoms": "Si6–F9", "group": "F", "length_ang": 1.586, "bond_order": 0.66, "charge": -0.56, "hydrogen_bonds_accepted": 0, "angle_from_the_leaving_atom": 115}]}, {"point": "saddle 1", "what": "Between the two ends of its descents, Si6–O14 forms.", "unstable_mode_per_cm": "123i", "that_mode_mostly_changes": ["Si6–O14"], "free_energy_at_25_C_kJ_per_mol": {"ωB97M-V": 34.2, "PBE0-D3(BJ)": 37.9, "r²SCAN-D4": 33.0, "LC-ωPBE-D3(BJ)": 36.8, "ωB97M-V in C-PCM": 42.7}, "energy_without_thermal_terms_by_ωB97M-V_kJ_per_mol": -31.1, "centre": "Si6", "centre's_charge": 2.06, "centre's_neighbours": [{"atoms": "Si6–O5", "group": "O(Si), which leaves", "length_ang": 1.602, "bond_order": 0.77, "charge": -1.0, "hydrogen_bonds_accepted": 1}, {"atoms": "Si6–F7", "group": "F", "length_ang": 1.597, "bond_order": 0.64, "charge": -0.57, "hydrogen_bonds_accepted": 0, "angle_from_the_leaving_atom": 119}, {"atoms": "Si6–F8", "group": "F", "length_ang": 1.629, "bond_order": 0.6, "charge": -0.6, "hydrogen_bonds_accepted": 0, "angle_from_the_leaving_atom": 102}, {"atoms": "Si6–F9", "group": "F", "length_ang": 1.596, "bond_order": 0.65, "charge": -0.57, "hydrogen_bonds_accepted": 0, "angle_from_the_leaving_atom": 117}, {"atoms": "Si6–O14", "group": "O(P)", "length_ang": 2.299, "bond_order": 0.22, "charge": -1.01, "hydrogen_bonds_accepted": 0, "angle_from_the_leaving_atom": 85}]}, {"point": "intermediate 1", "what": "an adduct", "molecules": "Si₂C₃H₁₂PO₅F₃ + 3 H₂O", "free_energy_at_25_C_kJ_per_mol": {"ωB97M-V": 24.1, "PBE0-D3(BJ)": 23.1, "r²SCAN-D4": 16.2, "LC-ωPBE-D3(BJ)": 20.9, "ωB97M-V in C-PCM": 28.2}, "energy_without_thermal_terms_by_ωB97M-V_kJ_per_mol": -45.2, "centre": "Si6", "centre's_charge": 2.0, "centre's_neighbours": [{"atoms": "Si6–O5", "group": "O(Si), which leaves", "length_ang": 1.636, "bond_order": 0.72, "charge": -1.0, "hydrogen_bonds_accepted": 1}, {"atoms": "Si6–F7", "group": "F", "length_ang": 1.71, "bond_order": 0.49, "charge": -0.61, "hydrogen_bonds_accepted": 1, "angle_from_the_leaving_atom": 94}, {"atoms": "Si6–F8", "group": "F", "length_ang": 1.629, "bond_order": 0.62, "charge": -0.59, "hydrogen_bonds_accepted": 0, "angle_from_the_leaving_atom": 123}, {"atoms": "Si6–F9", "group": "F", "length_ang": 1.709, "bond_order": 0.5, "charge": -0.61, "hydrogen_bonds_accepted": 1, "angle_from_the_leaving_atom": 92}, {"atoms": "Si6–O14", "group": "O(P)", "length_ang": 1.699, "bond_order": 0.58, "charge": -0.96, "hydrogen_bonds_accepted": 0, "angle_from_the_leaving_atom": 118}]}, {"point": "saddle 2", "what": "Between the two ends of its descents, Si6–O15 forms.", "unstable_mode_per_cm": "56i", "that_mode_mostly_changes": ["Si6–O15"], "free_energy_at_25_C_kJ_per_mol": {"ωB97M-V": 38.0, "PBE0-D3(BJ)": 40.7, "r²SCAN-D4": 32.9, "LC-ωPBE-D3(BJ)": 37.5, "ωB97M-V in C-PCM": 38.2}, "energy_without_thermal_terms_by_ωB97M-V_kJ_per_mol": -30.1, "centre": "Si6", "centre's_charge": 2.0, "centre's_neighbours": [{"atoms": "Si6–O5", "group": "O(Si), which leaves", "length_ang": 1.671, "bond_order": 0.67, "charge": -0.98, "hydrogen_bonds_accepted": 1}, {"atoms": "Si6–F7", "group": "F", "length_ang": 1.673, "bond_order": 0.55, "charge": -0.62, "hydrogen_bonds_accepted": 0, "angle_from_the_leaving_atom": 92}, {"atoms": "Si6–F8", "group": "F", "length_ang": 1.642, "bond_order": 0.57, "charge": -0.59, "hydrogen_bonds_accepted": 1, "angle_from_the_leaving_atom": 108}, {"atoms": "Si6–F9", "group": "F", "length_ang": 1.64, "bond_order": 0.59, "charge": -0.6, "hydrogen_bonds_accepted": 0, "angle_from_the_leaving_atom": 146}, {"atoms": "Si6–O10", "group": "O(P)", "length_ang": 1.792, "bond_order": 0.5, "charge": -0.96, "hydrogen_bonds_accepted": 0, "angle_from_the_leaving_atom": 90}, {"atoms": "Si6–O15", "group": "OH₂", "length_ang": 2.869, "bond_order": 0.06, "charge": -0.72, "hydrogen_bonds_accepted": 1, "angle_from_the_leaving_atom": 75}]}, {"point": "intermediate 2", "what": "an adduct", "molecules": "Si₂C₃H₁₄PO₆F₃ + 2 H₂O", "free_energy_at_25_C_kJ_per_mol": {"ωB97M-V": 25.5, "PBE0-D3(BJ)": 32.0, "r²SCAN-D4": 22.2, "LC-ωPBE-D3(BJ)": 23.7, "ωB97M-V in C-PCM": 28.9}, "energy_without_thermal_terms_by_ωB97M-V_kJ_per_mol": -51.8, "centre": "Si6", "centre's_charge": 1.95, "centre's_neighbours": [{"atoms": "Si6–O5", "group": "O(Si), which leaves", "length_ang": 1.74, "bond_order": 0.56, "charge": -0.96, "hydrogen_bonds_accepted": 1}, {"atoms": "Si6–F7", "group": "F", "length_ang": 1.678, "bond_order": 0.53, "charge": -0.64, "hydrogen_bonds_accepted": 0, "angle_from_the_leaving_atom": 175}, {"atoms": "Si6–F8", "group": "F", "length_ang": 1.674, "bond_order": 0.53, "charge": -0.62, "hydrogen_bonds_accepted": 0, "angle_from_the_leaving_atom": 92}, {"atoms": "Si6–F9", "group": "F", "length_ang": 1.693, "bond_order": 0.51, "charge": -0.6, "hydrogen_bonds_accepted": 1, "angle_from_the_leaving_atom": 93}, {"atoms": "Si6–O10", "group": "O(P)", "length_ang": 1.804, "bond_order": 0.48, "charge": -0.97, "hydrogen_bonds_accepted": 0, "angle_from_the_leaving_atom": 90}, {"atoms": "Si6–O15", "group": "OH₂", "length_ang": 1.935, "bond_order": 0.37, "charge": -0.68, "hydrogen_bonds_accepted": 0, "angle_from_the_leaving_atom": 90}], "imaginary_modes_counted_as_real_per_cm": ["35i"]}, {"point": "saddle 3", "what": "Between the two ends of its descents, H32 moves from O13 to O5.", "unstable_mode_per_cm": "530i", "that_mode_mostly_changes": ["O5–H32", "O13–H32"], "free_energy_at_25_C_kJ_per_mol": {"ωB97M-V": 24.4, "PBE0-D3(BJ)": 28.9, "r²SCAN-D4": 18.4, "LC-ωPBE-D3(BJ)": 21.0, "ωB97M-V in C-PCM": 28.5}, "energy_without_thermal_terms_by_ωB97M-V_kJ_per_mol": -50.3, "note": "By ωB97M-V, with the thermal terms, it lies under a neighbouring minimum, and so is no barrier from that side.", "centre": "Si6", "centre's_charge": 1.95, "centre's_neighbours": [{"atoms": "Si6–O5", "group": "O(Si), which leaves", "length_ang": 1.77, "bond_order": 0.52, "charge": -0.92, "hydrogen_bonds_accepted": 1}, {"atoms": "Si6–F7", "group": "F", "length_ang": 1.674, "bond_order": 0.54, "charge": -0.64, "hydrogen_bonds_accepted": 0, "angle_from_the_leaving_atom": 176}, {"atoms": "Si6–F8", "group": "F", "length_ang": 1.671, "bond_order": 0.53, "charge": -0.62, "hydrogen_bonds_accepted": 0, "angle_from_the_leaving_atom": 91}, {"atoms": "Si6–F9", "group": "F", "length_ang": 1.692, "bond_order": 0.52, "charge": -0.6, "hydrogen_bonds_accepted": 1, "angle_from_the_leaving_atom": 92}, {"atoms": "Si6–O10", "group": "O(P)", "length_ang": 1.789, "bond_order": 0.49, "charge": -0.97, "hydrogen_bonds_accepted": 0, "angle_from_the_leaving_atom": 90}, {"atoms": "Si6–O15", "group": "OH₂", "length_ang": 1.921, "bond_order": 0.38, "charge": -0.68, "hydrogen_bonds_accepted": 0, "angle_from_the_leaving_atom": 89}], "other_changing_bonds": [{"atoms": "O5–H32", "length_ang": 1.273, "bond_order": 0.34}, {"atoms": "O13–H32", "length_ang": 1.148, "bond_order": 0.48}]}, {"point": "intermediate 3", "what": "an adduct", "molecules": "Si₂C₃H₁₄PO₆F₃ + 2 H₂O", "free_energy_at_25_C_kJ_per_mol": {"ωB97M-V": 23.0, "PBE0-D3(BJ)": 30.1, "r²SCAN-D4": 22.0, "LC-ωPBE-D3(BJ)": 21.5, "ωB97M-V in C-PCM": 28.6}, "energy_without_thermal_terms_by_ωB97M-V_kJ_per_mol": -56.4, "centre": "Si6", "centre's_charge": 1.96, "centre's_neighbours": [{"atoms": "Si6–O5", "group": "OH(Si), which leaves", "length_ang": 1.838, "bond_order": 0.44, "charge": -0.82, "hydrogen_bonds_accepted": 0}, {"atoms": "Si6–F7", "group": "F", "length_ang": 1.667, "bond_order": 0.55, "charge": -0.63, "hydrogen_bonds_accepted": 0, "angle_from_the_leaving_atom": 176}, {"atoms": "Si6–F8", "group": "F", "length_ang": 1.665, "bond_order": 0.53, "charge": -0.62, "hydrogen_bonds_accepted": 0, "angle_from_the_leaving_atom": 88}, {"atoms": "Si6–F9", "group": "F", "length_ang": 1.684, "bond_order": 0.52, "charge": -0.6, "hydrogen_bonds_accepted": 1, "angle_from_the_leaving_atom": 90}, {"atoms": "Si6–O10", "group": "O(P)", "length_ang": 1.748, "bond_order": 0.54, "charge": -0.98, "hydrogen_bonds_accepted": 0, "angle_from_the_leaving_atom": 90}, {"atoms": "Si6–O15", "group": "OH₂", "length_ang": 1.898, "bond_order": 0.39, "charge": -0.68, "hydrogen_bonds_accepted": 0, "angle_from_the_leaving_atom": 87}]}, {"point": "saddle 4", "what": "Between the two ends of its descents, Si6–O5 breaks.", "unstable_mode_per_cm": "33i", "that_mode_mostly_changes": ["O5–Si6"], "free_energy_at_25_C_kJ_per_mol": {"ωB97M-V": 56.0, "PBE0-D3(BJ)": 55.6, "r²SCAN-D4": 49.7, "LC-ωPBE-D3(BJ)": 52.8, "ωB97M-V in C-PCM": 61.3}, "energy_without_thermal_terms_by_ωB97M-V_kJ_per_mol": -16.3, "centre": "Si6", "centre's_charge": 2.04, "centre's_neighbours": [{"atoms": "Si6–O5", "group": "OH(Si), which leaves", "length_ang": 3.244, "bond_order": 0, "charge": -0.83, "hydrogen_bonds_accepted": 1}, {"atoms": "Si6–F7", "group": "F", "length_ang": 1.675, "bond_order": 0.55, "charge": -0.6, "hydrogen_bonds_accepted": 1, "angle_from_the_leaving_atom": 81}, {"atoms": "Si6–F8", "group": "F", "length_ang": 1.624, "bond_order": 0.61, "charge": -0.59, "hydrogen_bonds_accepted": 0, "angle_from_the_leaving_atom": 67}, {"atoms": "Si6–F9", "group": "F", "length_ang": 1.613, "bond_order": 0.61, "charge": -0.59, "hydrogen_bonds_accepted": 0, "angle_from_the_leaving_atom": 175}, {"atoms": "Si6–O10", "group": "O(P)", "length_ang": 1.656, "bond_order": 0.64, "charge": -0.98, "hydrogen_bonds_accepted": 0, "angle_from_the_leaving_atom": 74}, {"atoms": "Si6–O15", "group": "OH₂", "length_ang": 1.814, "bond_order": 0.47, "charge": -0.71, "hydrogen_bonds_accepted": 0, "angle_from_the_leaving_atom": 89}]}, {"point": "the products' complex", "molecules": "SiH₃PO₅F₃⁻ + SiC₃H₁₁O⁺ + 2 H₂O", "free_energy_at_25_C_kJ_per_mol": {"ωB97M-V": 38.7, "PBE0-D3(BJ)": 34.8, "r²SCAN-D4": 30.6, "LC-ωPBE-D3(BJ)": 33.2, "ωB97M-V in C-PCM": 44.4}, "energy_without_thermal_terms_by_ωB97M-V_kJ_per_mol": -33.0, "centre": "Si6", "centre's_charge": 2.01, "centre's_neighbours": [{"atoms": "Si6–O5", "group": "OH₂(Si), which leaves", "length_ang": 4.165, "bond_order": 0, "charge": -0.73, "hydrogen_bonds_accepted": 0}, {"atoms": "Si6–F7", "group": "F", "length_ang": 1.705, "bond_order": 0.49, "charge": -0.62, "hydrogen_bonds_accepted": 1}, {"atoms": "Si6–F8", "group": "F", "length_ang": 1.685, "bond_order": 0.53, "charge": -0.64, "hydrogen_bonds_accepted": 0}, {"atoms": "Si6–F9", "group": "F", "length_ang": 1.633, "bond_order": 0.6, "charge": -0.6, "hydrogen_bonds_accepted": 0}, {"atoms": "Si6–O10", "group": "O(P)", "length_ang": 1.691, "bond_order": 0.6, "charge": -0.97, "hydrogen_bonds_accepted": 0}, {"atoms": "Si6–O15", "group": "OH", "length_ang": 1.666, "bond_order": 0.7, "charge": -0.87, "hydrogen_bonds_accepted": 1}]}], "barrier": {"at_25_C_kJ_per_mol": {"ωB97M-V": 56.0, "PBE0-D3(BJ)": 55.6, "r²SCAN-D4": 49.7, "LC-ωPBE-D3(BJ)": 52.8, "ωB97M-V in C-PCM": 61.3}, "range_over_the_methods_kJ_per_mol": 11.6, "that_range_as_percent_of_ωB97M-V's_barrier": 21, "by_ωB97M-V_it_runs": "from the separate reactants to saddle 4", "its_parts_by_ωB97M-V_kJ_per_mol": {"energy_in_a_vacuum": -77.9, "the_continuum": 61.6, "zero_point_energy": 7.9, "thermal_enthalpy": -4.5, "minus_T_times_entropy": 68.9}, "the_same_rise_by_the_structures'_B3LYP-D4_kJ_per_mol": 54.7}, "rates": [{"celsius": 25, "barrier_by_ωB97M-V_kJ_per_mol": 56.0, "log10_of_the_rate_per_second_with_1_mol_per_L_of_etchant": {"ωB97M-V": 3.0, "PBE0-D3(BJ)": 3.1, "r²SCAN-D4": 4.1, "LC-ωPBE-D3(BJ)": 3.5, "ωB97M-V in C-PCM": 2.0}, "log10_of_the_dilute_rate_constant_from_the_separate_reactants_by_ωB97M-V_L_per_mol_s": 3.0}, {"celsius": 80, "barrier_by_ωB97M-V_kJ_per_mol": 68.7, "log10_of_the_rate_per_second_with_1_mol_per_L_of_etchant": {"ωB97M-V": 2.7, "PBE0-D3(BJ)": 2.8, "r²SCAN-D4": 3.6, "LC-ωPBE-D3(BJ)": 3.2, "ωB97M-V in C-PCM": 1.9}}, {"celsius": 160, "barrier_by_ωB97M-V_kJ_per_mol": 87.1, "log10_of_the_rate_per_second_with_1_mol_per_L_of_etchant": {"ωB97M-V": 2.4, "PBE0-D3(BJ)": 2.5, "r²SCAN-D4": 3.2, "LC-ωPBE-D3(BJ)": 2.8, "ωB97M-V in C-PCM": 1.8}}], "net_reaction": {"about": "That bond's reaction with the neutral reagent, between separate molecules in the continuum with no explicit water, each at 1 mol/L but for water, which is pure. Against eight measured equilibria, ωB97M-V's net reactions are 28 kJ/mol (109%) too favourable for the four in which HF replaces a borate's OH, and 6 (47%) off on average for the rest.", "smiles": "C[Si](C)(C)O[Si](F)(F)F + O=P(O)(O)O >> C[Si](C)(C)O + O=P(O)(O)O[Si](F)(F)F", "free_energy_at_25_C_kJ_per_mol": {"ωB97M-V": 36.5, "PBE0-D3(BJ)": 37.1, "r²SCAN-D4": 36.0, "LC-ωPBE-D3(BJ)": 38.2, "CCSD(T)": 35.3, "ωB97M-V in C-PCM": 37.3}, "energy_without_thermal_terms_by_ωB97M-V_kJ_per_mol": 38.4}, "other_saddles_or_held_points": {"about": "These are the structures' own B3LYP-D4 energies, with no thermal terms, above the reactants' complex. None is on the paths above.", "list": [{"between": ["intermediate 1", "an adduct"], "is_a_saddle": true, "energy_kJ_per_mol": 9.0, "changing_bonds_ang": ["O–H 1.13", "O–H 1.31"]}, {"between": ["intermediate 3", "an adduct"], "is_a_saddle": true, "energy_kJ_per_mol": 11.2, "changing_bonds_ang": ["O–H 1.10", "O–H 1.34"]}, {"between": ["the products' complex", "an adduct"], "is_a_saddle": true, "energy_kJ_per_mol": 23.2, "changing_bonds_ang": ["O–Si 2.19"]}, {"between": ["the products' complex", "an adduct"], "is_a_saddle": true, "energy_kJ_per_mol": 29.4, "changing_bonds_ang": ["O–Si 2.32"]}]}, "starts_in_the_search": 9137, "series": ["SiF₃ bound to another Si through O, in which what changes is the group that leaves", "SiF₃–OSi(CH₃)₃ with each etchant"], "structures_ang": {"the separate cluster": ["C 1.600 0.469 -0.942", "Si 0.142 -0.435 -0.227", "C 0.610 -1.481 1.236", "C -0.806 -1.387 -1.507", "O -0.926 0.749 0.353", "Si -1.264 2.105 1.062", "F -1.073 2.047 2.640", "F -2.774 2.532 0.816", "F -0.369 3.318 0.557", "H 1.290 1.130 -1.768", "H 2.099 1.084 -0.174", "H 2.338 -0.249 -1.336", "H 1.304 -2.281 0.927", "H -0.279 -1.954 1.684", "H 1.109 -0.876 2.010", "H -1.126 -0.730 -2.333", "H -1.702 -1.856 -1.069", "H -0.175 -2.185 -1.931"], "the reactants' complex": ["C 1.699 -0.646 -0.986", "Si 0.033 -1.318 -1.450", "C -0.502 -2.711 -0.349", "C -0.077 -1.734 -3.257", "O -1.104 -0.062 -1.184", "Si -1.428 1.399 -1.704", "F -2.529 2.126 -0.829", "F -2.041 1.351 -3.174", "F -0.165 2.349 -1.828", "O -0.253 1.913 1.046", "P -0.660 1.362 2.473", "O -0.073 -0.099 2.584", "O -2.206 1.164 2.396", "O -0.263 2.262 3.582", "O -3.081 -0.706 0.848", "O 2.384 2.171 0.833", "O 2.536 -0.018 2.576", "H 2.475 -1.404 -1.180", "H 1.732 -0.387 0.082", "H 1.947 0.254 -1.571", "H 0.189 -3.562 -0.471", "H -1.517 -3.057 -0.601", "H -0.486 -2.407 0.709", "H -1.096 -2.052 -3.531", "H 0.618 -2.554 -3.503", "H 0.194 -0.864 -3.879", "H 0.732 2.052 0.926", "H 0.941 -0.129 2.622", "H -2.561 0.433 1.779", "H -3.967 -0.509 0.504", "H -2.487 -0.650 0.075", "H 2.745 3.041 1.071", "H 2.729 1.980 -0.054", "H 2.897 0.236 3.440", "H 2.646 0.775 2.004"], "saddle 1": ["C -0.455 -2.710 1.032", "Si 0.396 -1.166 1.617", "C 2.034 -0.918 0.771", "C 0.574 -1.117 3.469", "O -0.625 0.124 1.195", "Si -0.698 1.721 1.300", "F 0.624 2.546 1.651", "F -1.457 1.941 2.725", "F -1.773 2.468 0.386", "O 1.459 1.303 -2.994", "P 0.184 1.216 -2.102", "O -0.864 2.052 -2.912", "O -0.257 -0.296 -2.168", "O 0.416 1.703 -0.711", "O -2.496 -0.686 -0.814", "O -3.311 1.471 -2.340", "O 3.727 1.049 -1.777", "H -1.467 -2.797 1.458", "H 0.125 -3.593 1.348", "H -0.535 -2.731 -0.066", "H 2.490 0.043 1.057", "H 2.728 -1.725 1.060", "H 1.917 -0.940 -0.323", "H 1.228 -1.934 3.816", "H -0.405 -1.227 3.964", "H 1.020 -0.163 3.797", "H 2.350 1.185 -2.513", "H -3.757 2.156 -1.819", "H -1.109 -0.520 -1.683", "H -2.115 -0.549 0.075", "H -2.909 -1.563 -0.801", "H -3.183 0.713 -1.724", "H -1.846 1.870 -2.686", "H 4.381 0.568 -2.310", "H 3.608 0.507 -0.979"], "intermediate 1": ["C -0.788 -2.965 1.693", "Si 0.457 -1.602 1.438", "C 1.543 -1.966 -0.031", "C 1.442 -1.314 2.993", "O -0.467 -0.230 1.097", "Si -0.213 1.376 0.905", "F 1.490 1.240 0.986", "F -0.142 2.417 2.156", "F -1.891 1.683 0.802", "O 1.333 1.968 -2.792", "P -0.040 1.655 -2.178", "O -1.062 2.575 -2.882", "O -0.347 0.159 -2.407", "O -0.049 1.977 -0.676", "O -2.175 -0.908 -1.043", "O -3.115 2.832 -1.411", "O 3.180 1.374 -1.189", "H -1.466 -2.731 2.531", "H -0.273 -3.912 1.927", "H -1.399 -3.125 0.791", "H 2.250 -1.145 -0.224", "H 2.124 -2.886 0.144", "H 0.935 -2.117 -0.938", "H 1.947 -2.247 3.295", "H 0.784 -1.003 3.821", "H 2.209 -0.539 2.850", "H 2.148 1.704 -2.180", "H -1.950 2.697 -2.348", "H -1.843 -0.729 -0.136", "H -1.149 -0.275 -1.894", "H -3.028 -0.451 -1.106", "H -2.811 2.417 -0.574", "H -3.872 2.300 -1.705", "H 3.557 0.496 -1.366", "H 2.681 1.276 -0.348"], "saddle 2": ["C -0.152 -2.574 -1.960", "Si -0.073 -0.713 -1.961", "C -1.738 0.004 -2.396", "C 1.242 -0.055 -3.103", "O 0.216 -0.145 -0.390", "Si 1.542 -0.157 0.627", "F 2.316 -1.306 -0.310", "F 2.529 1.077 0.181", "F 2.243 -0.828 1.950", "O 0.662 0.871 1.802", "P -0.614 1.690 1.943", "O -1.356 1.406 3.260", "O -1.542 1.339 0.734", "O -0.303 3.204 1.980", "O -0.230 -2.141 1.703", "O 1.641 3.785 0.441", "O -1.862 -1.024 3.574", "H -0.939 -2.934 -1.277", "H 0.805 -3.022 -1.656", "H -0.397 -2.936 -2.973", "H -1.720 1.106 -2.375", "H -2.518 -0.340 -1.697", "H -2.032 -0.311 -3.411", "H 2.232 -0.476 -2.872", "H 1.306 1.043 -3.030", "H 0.996 -0.311 -4.148", "H 0.477 3.496 1.363", "H -2.781 -1.245 3.353", "H -1.016 0.726 0.121", "H 0.316 -2.853 2.073", "H -0.720 -2.559 0.978", "H 2.086 2.925 0.305", "H 2.305 4.353 0.865", "H -1.615 0.391 3.411", "H -1.303 -1.487 2.894"], "intermediate 2": ["C -2.251 -2.357 0.786", "Si -1.891 -0.710 -0.011", "C -2.729 0.663 0.937", "C -2.430 -0.675 -1.797", "O -0.252 -0.360 0.097", "Si 1.198 -1.102 -0.514", "F 2.619 -1.702 -1.175", "F 0.337 -2.367 -1.192", "F 1.508 -1.886 0.954", "O 2.152 0.351 -0.031", "P 1.991 1.559 0.881", "O 2.293 2.878 0.111", "O 0.540 1.564 1.429", "O 3.019 1.554 2.034", "O 0.957 -0.161 -2.188", "O 3.108 -0.820 2.965", "O 0.849 2.550 -2.079", "H -1.777 -3.184 0.236", "H -3.339 -2.539 0.811", "H -1.881 -2.376 1.824", "H -2.498 1.648 0.500", "H -3.823 0.530 0.916", "H -2.410 0.674 1.993", "H -1.933 -1.458 -2.390", "H -3.519 -0.835 -1.869", "H -2.202 0.302 -2.254", "H 3.090 0.625 2.493", "H 1.774 2.921 -0.752", "H 0.239 -0.498 -2.749", "H 0.867 0.831 -2.156", "H 2.548 -1.309 2.322", "H 0.036 0.776 0.938", "H 2.665 -0.922 3.823", "H 1.198 2.938 -2.899", "H -0.055 2.898 -1.995"], "saddle 3": ["C -1.852 -2.353 0.746", "Si -1.916 -0.645 0.006", "C -2.644 0.566 1.224", "C -2.855 -0.603 -1.601", "O -0.337 -0.082 -0.238", "Si 1.017 -0.635 -1.233", "F 2.355 -1.181 -2.078", "F 0.089 -1.883 -1.844", "F 0.626 0.458 -2.463", "O 2.096 0.536 -0.417", "P 1.942 1.768 0.478", "O 2.518 3.030 -0.210", "O 0.456 1.918 0.832", "O 2.827 1.618 1.754", "O 1.529 -1.838 0.175", "O 2.037 -0.781 2.599", "O 1.682 3.024 -2.632", "H -1.394 -3.080 0.058", "H -2.873 -2.701 0.980", "H -1.273 -2.350 1.684", "H -2.659 1.589 0.814", "H -3.682 0.282 1.464", "H -2.070 0.581 2.165", "H -2.447 -1.320 -2.328", "H -3.915 -0.855 -1.425", "H -2.816 0.405 -2.047", "H 2.624 0.757 2.229", "H 2.197 3.124 -1.188", "H 1.681 -1.463 1.089", "H 0.966 -2.623 0.270", "H 2.672 -1.325 3.096", "H -0.056 0.999 0.373", "H 1.246 -0.731 3.162", "H 0.967 3.657 -2.804", "H 1.264 2.137 -2.688"], "intermediate 3": ["C -2.063 -2.566 0.881", "Si -2.077 -0.849 0.179", "C -2.918 0.358 1.316", "C -2.756 -0.754 -1.545", "O -0.445 -0.266 0.154", "Si 1.090 -0.868 -0.658", "F 2.459 -1.355 -1.476", "F 0.164 -2.049 -1.379", "F 1.443 -1.815 0.690", "O 1.952 0.517 -0.029", "P 1.753 1.738 0.898", "O 2.325 2.994 0.152", "O 0.311 1.867 1.296", "O 2.729 1.607 2.114", "O 0.614 0.235 -2.126", "O 2.492 -0.799 3.061", "O 1.788 2.613 -2.427", "H -1.542 -3.273 0.220", "H -3.101 -2.917 1.013", "H -1.572 -2.580 1.868", "H -2.867 1.385 0.920", "H -3.982 0.088 1.424", "H -2.462 0.350 2.319", "H -2.234 -1.442 -2.226", "H -3.826 -1.020 -1.535", "H -2.664 0.270 -1.943", "H 2.676 0.691 2.562", "H 2.131 2.980 -0.832", "H 1.095 1.102 -2.274", "H 0.503 -0.208 -2.983", "H 2.149 -1.267 2.270", "H -0.298 0.608 0.668", "H 3.342 -1.222 3.260", "H 2.593 2.598 -2.972", "H 1.195 3.249 -2.860"], "saddle 4": ["C -1.125 1.247 -3.678", "Si -1.194 0.421 -2.009", "C -2.007 -1.249 -2.127", "C -1.979 1.501 -0.718", "O 0.401 0.222 -1.450", "Si 0.991 -1.818 1.003", "F 2.557 -1.647 0.435", "F 0.584 -2.589 -0.367", "F 1.354 -2.905 2.137", "O 1.000 -0.296 1.656", "P 1.227 1.247 1.728", "O 2.533 1.491 2.552", "O 1.552 1.714 0.270", "O 0.065 1.916 2.366", "O -0.780 -1.820 1.397", "O -1.874 0.015 2.704", "O 4.467 0.048 1.587", "H -2.143 1.410 -4.069", "H -0.579 0.623 -4.405", "H -0.620 2.225 -3.616", "H -2.087 -1.726 -1.138", "H -3.024 -1.145 -2.542", "H -1.438 -1.922 -2.789", "H -1.449 2.463 -0.628", "H -3.027 1.712 -0.987", "H -1.971 1.009 0.266", "H -1.945 -0.207 3.646", "H 3.341 0.967 2.219", "H 1.099 1.174 -0.468", "H -1.262 -1.072 1.962", "H -1.402 -2.440 0.985", "H 1.021 -0.282 -1.999", "H -1.232 0.770 2.652", "H 5.002 -0.398 2.262", "H 3.943 -0.661 1.163"], "the products' complex": ["C 1.558 -0.755 1.685", "Si 1.431 -1.907 0.236", "C 1.132 -3.669 0.726", "C 2.803 -1.666 -0.986", "O -0.009 -1.466 -0.646", "Si -1.493 1.944 1.230", "F -2.439 1.511 -0.121", "F -0.572 2.386 2.569", "F -2.414 3.281 1.411", "O -0.121 2.127 0.258", "P 0.353 2.050 -1.224", "O 0.054 0.734 -1.861", "O -0.183 3.284 -2.000", "O 1.896 2.387 -1.183", "O -1.914 0.491 1.929", "O -2.740 3.338 -2.172", "O -2.207 -1.745 0.492", "H 2.445 -1.006 2.290", "H 0.669 -0.828 2.331", "H 1.657 0.288 1.347", "H 1.987 -4.048 1.308", "H 1.005 -4.312 -0.159", "H 0.230 -3.755 1.353", "H 3.767 -1.936 -0.524", "H 2.863 -0.612 -1.303", "H 2.661 -2.293 -1.880", "H 2.459 1.665 -0.851", "H -0.006 -0.562 -1.151", "H -1.203 3.330 -2.129", "H -0.960 -1.608 -0.202", "H -1.508 0.321 2.792", "H -2.930 2.660 -1.492", "H -3.083 2.974 -3.004", "H -2.959 -1.680 -0.117", "H -2.227 -0.920 1.046"]}, "run_times": ["search by a learned potential (OrbMol-v2) plus a model of solvation (35 atoms): 1,091 s on 32 vCPUs (AMD EPYC).", "convergence of saddles, with the descents to their ends, by B3LYP-D4 in C-PCM water, in PySCF, 8 runs (35 atoms): 487 to 2,191 s each on 16 vCPUs (AMD EPYC, Intel Xeon).", "relaxation of the lowest candidates by B3LYP-D4 in C-PCM water, in PySCF, 6 runs (35 atoms): 68 to 914 s each on 16 vCPUs (AMD EPYC, Intel Xeon).", "vibrations by B3LYP-D4 in C-PCM water, in PySCF, 9 runs (35 atoms): 1,253 to 2,233 s each on 32 vCPUs (AMD EPYC, Intel Xeon).", "def2-TZVPD single points in PySCF, in four functionals in SMD water, and in ωB97M-V also in C-PCM and a vacuum, 12 runs (35 atoms): 1,076 to 1,581 s each on 8 vCPUs (AMD EPYC, Intel Xeon).", "search by a learned potential (OrbMol-v2) plus a model of solvation, 4 runs (11 to 18 atoms): 20 to 428 s each on 16 vCPUs (AMD EPYC, Intel Xeon).", "relaxation of the lowest candidates by B3LYP-D4 in C-PCM water, in PySCF (18 atoms): 518 s on 8 vCPUs (AMD EPYC).", "vibrations by B3LYP-D4 in C-PCM water, in PySCF, 3 runs (11 to 18 atoms): 85 to 258 s each on 16 vCPUs (AMD EPYC).", "relaxation of the lowest candidates by B3LYP-D4 in C-PCM water, in PySCF, 4 runs (8 to 17 atoms): 24 to 437 s each on 4 vCPUs (AMD EPYC).", "search by a learned potential (OrbMol-v2) plus a model of solvation (8 atoms): 161 s on 4 vCPUs (AMD EPYC).", "vibrations by B3LYP-D4 in C-PCM water, in PySCF, 2 runs (8 to 15 atoms): 79 to 264 s each on 4 vCPUs (AMD EPYC).", "def2-TZVPD single points in PySCF, in four functionals in SMD water, and in ωB97M-V also in C-PCM and a vacuum, 5 runs (8 to 18 atoms): 169 to 209 s each on 4 vCPUs (AMD EPYC)."]}